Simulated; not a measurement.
{"formula": "LiCaNpO5", "space_group": "C2/c", "property": "refractive index and optical absorption", "method": {"name": "r²SCAN by independent particles, moved to HSE06's gap, without excitons, local fields, phonons or spin–orbit coupling", "program": "dft", "known_error": "In our tests on 54 crystals with direct gaps over 1.2 eV, it missed the refractive index measured below the gap by 3% on average, while Abbe numbers were about a quarter too high, and absorption near the edge was often only half the measured."}, "notes": ["The onsets share the error of HSE06's gap. In our three tests on gaps that end in an empty f level, HSE06 without spin–orbit coupling lay 0 to 1.1 eV above the measured optical gap.", "Coordinates of k are in the reciprocal axes of the conventional cell.", "The remaining notes are on the crystal's structure and ground state.", "Where empty 5f levels set the gap, that in r²SCAN can be far narrower than a hybrid functional's, and we haven't tested it against measurement.", "With spin–orbit coupling a gap in r²SCAN is usually too narrow, so it needn't be nearer the real one than the gap without."], "caution": "Some of these results are doubtful; see the notes after them.", "structure": {"cell": {"a": 6.7, "b": 9.272, "c": 7.911, "beta": 115.34}, "sites": [["Li", "4e", 0, 0.0603, 0.25], ["Ca", "4e", 0, 0.4134, 0.25], ["Np", "4c", 0.25, 0.25, 0], ["O", "4e", 0, 0.659, 0.25], ["O", "8f", 0.0263, 0.2025, 0.0816], ["O", "8f", 0.2504, 0.4409, 0.1074]], "relaxed_in": "r²SCAN", "starting_structure": "a calculated one from the Alexandria database"}, "values": {"refractive_index_at_long_wavelengths": 2.02, "electronic_permittivity": 4.07, "refractive_index_at_589_nm": 2.09, "refractive_index_at_589_nm_by_polarisation": {"at 58° from c": 2.07, "along b": 2.08, "at 32° from a": 2.12}, "birefringence_at_long_wavelengths": 0.08, "birefringence_at_589_nm": 0.052, "abbe_number": 18, "onset_of_direct_absorption_at_1_per_μm_eV": 3.3, "onset_above_band_gap_eV": 0.34, "onset_of_direct_absorption_at_10_per_μm_eV": 4.06, "direct_absorption_at_589_nm_per_μm": 0, "efficiency_of_an_ideal_solar_cell_0.5_μm_thick_by_direct_absorption_percent": 2.1}, "ground_state": {"method": "r²SCAN", "program": "dft", "energy_above_hull_meV_per_atom": 59, "magnetic_order": "none"}, "notes_on_the_results": {"notes": ["Every transition is moved up by 1.80 eV, which makes the least direct gap 2.96 eV, as in HSE06. That is also its band gap.", "The transition across r²SCAN's least direct gap, at the zone-boundary point k = (0, 1, 0), is forbidden or nearly so: its Kane energy 2|p|²/m is under 0.01 eV. No transition at that point up to 3.0 eV higher has a mean Kane energy of 1 eV.", "Direct absorption that is under 1 per μm, but can still matter in a thick piece, begins at the least direct gap of 2.96 eV.", "Some polarisation reaches 1 per μm at 3.19 eV, and at 3.92 eV all of them do, a spread of 0.72 eV. The first polarisation lies at 48° from c and the last at 27° from c, 75° apart. In between, the strongest absorption falls back to 1.4 per μm, at 3.80 eV.", "Up to 10 eV, the mean ε₂, smoothed by 0.1 eV, has peaks of 3.3 at 4.4 eV, 4.2 at 4.9 eV and 5.4 at 8.3 eV.", "Sunlight (AM1.5G) offers 2.1 mA/cm² above the band gap of 2.96 eV, of which a film 500 nm thick on a mirror, with no reflection at its front, absorbs 0.9. With only the radiative loss of a perfect absorber with that gap, a film's efficiency would be 2.1%. That is as uncertain as the absorption near the edge.", "The shift exceeds the gap that it corrects, so the strength of the absorption near the edge is uncertain. With an empty 5f shell, the real absorption can begin far under HSE06's gap. UO₃'s begins about 1 eV under it (Wei et al., Chem. Sci. 16, 6744, 2025), and uranyl salts absorb from 2.5 eV (Skrodzki et al., Sci. Rep. 8, 11629, 2018), though our HSE06 gives UO₂F₂ a gap of 5.0 eV. If p, d or f levels of Np form a band edge, spin–orbit coupling mixes them, which can brighten a weak or forbidden transition, though not one that parity forbids, and can shrink the spread between polarisations. r²SCAN misplaces the f levels of Np, so the transitions from or to them are unreliable.", "Spin–orbit coupling, which is left out, narrows the least direct gap by 0.32 eV, and may move the onsets by as much. The Abbe number would be lower, with the edge so near to blue light. A solar cell's efficiency could be far from this one."]}, "run_times": {"this_property": ["HSE06 single point with band energies (16 atoms, 63 k-points, bands at 6 k-points): 3.6 min on 16 vCPUs (Intel Xeon).", "r²SCAN single point with independent-particle optics, 2 runs (16 atoms, 84 k-points): 49 s (1 k-point for the optics, 55 empty bands) and 11 min (83 empty bands, k·p interpolation between the k-points) on 4 vCPUs (Intel Xeon).", "Together these used 1.7 vCPU-hours."]}}